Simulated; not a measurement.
{"formula": "Tl3Ca2NpSe6", "space_group": "C2/m", "property": "magnetic ground state among collinear orders", "method": {"name": "r²SCAN+rVV10", "program": "dft", "known_error": "On compounds of Ce, Yb and the actinides in our tests, it told rightly whether a magnet has a net moment or is an antiferromagnet in 29 of 41, and gave moments to 30 of 43 that have no magnetic order."}, "notes": ["The moments are spins alone, and a site's is that within a sphere whose radius is about 0.4 of its atom's shortest bond.", "A label such as Se1 counts that element's sites, in the structure's order.", "The values with spin–orbit coupling rest on a further run, with no atom moved and the spins started along c. All the others leave it out. A small change in an actinide's spin doesn't show that the coupling matters little.", "A partly filled 5f shell has several states in r²SCAN, and a calculation can end in one that is up to 0.1 eV per atom above the lowest, with another gap and another ranking of the magnetic orders.", "The moments on neptunium are the spins alone, without the orbital moment, which opposes the spin and is usually as large or larger. The real moments on neptunium, and their order, may be quite different, or they may vanish.", "r²SCAN puts the filled 5f levels of neptunium too high and the empty ones too low, so the real gap may be much wider than r²SCAN's.", "The ground state's band edges weren't searched for again with spin–orbit coupling, so its gap with that may be too wide. The ground state's two gaps alone don't show whether spin–orbit coupling has inverted the bands."], "caution": "Some of these results are doubtful; see the notes after them.", "values": {"magnetic_order": "antiferromagnetic", "kind_of_order_is_decided_in_this_method": true, "net_moment_μB_per_formula_unit": 0.0, "site_moments_μB": {"Np": [2.67, -2.67], "Se1": [0.06, -0.06], "Se2": [0.09, -0.09]}, "with_spin_orbit": {"sizes_of_spin_moments_μB": {"Np": 2.49}}, "without_it_on_the_same_k_points": {"sizes_of_spin_moments_μB": {"Np": 2.68}}, "list_of_orders": [{"order": "the ground state's order (spins opposed in none of the Np–Np pairs at 7.22 Å and all at 7.98 Å)", "energy_meV_per_magnetic_atom": -11.9}, {"order": "spins opposed in all of the Np–Np pairs at 7.22 Å and all at 7.98 Å", "energy_meV_per_magnetic_atom": -10.4}, {"order": "spins opposed in half of the Np–Np pairs at 7.22 Å and none at 7.98 Å", "energy_meV_per_magnetic_atom": -8.6}, {"order": "spins opposed in half of the Np–Np pairs at 7.22 Å and all at 7.98 Å", "energy_meV_per_magnetic_atom": -6.5}, {"order": "parallel spins", "energy_meV_per_magnetic_atom": 0}]}, "structure": {"cell": {"a": 7.257, "b": 12.489, "c": 7.97, "beta": 107.5}, "sites": [["Tl", "2a", 0, 0, 0], ["Tl", "4g", 0, 0.3285, 0], ["Ca", "4h", 0, 0.165, 0.5], ["Np", "2d", 0, 0.5, 0.5], ["Se", "4i", 0.2596, 0, 0.7173], ["Se", "8j", 0.225, 0.344, 0.7073]], "relaxed_in": "r²SCAN+rVV10", "starting_structure": "a calculated one from the Alexandria database"}, "ground_state": {"method": "r²SCAN+rVV10", "program": "dft", "energy_above_hull_meV_per_atom": 47}, "notes_on_the_results": {"notes": ["By their coarse meshes of k-points, the list's energies can be several meV off.", "Spins are parallel out to 7.26 Å, and opposed in all of the Np–Np pairs at 7.97 Å and in all at 9.02 Å. The spins form alternating (001) layers, 7.6 Å apart. With its spins parallel, the net moment is 2.00 μB per formula unit, which counts the spin outside the spheres too.", "This is the lowest state found from seven collinear starts. The list's distances and energies, per Np, are from rougher runs with fewer k-points, on the structure relaxed from parallel spins. With the two compared states relaxed and with the full k-points, this state lies 11.6 meV per Np below parallel spins. The list leaves out further states, from −4.8 up."]}}